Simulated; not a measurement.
{"formula": "Mg2Ir5B2As", "space_group": "P4/mbm", "property": "Mössbauer parameters", "of": {"nucleus": "193Ir"}, "method": {"name": "r²SCAN", "program": "dft", "known_error": "These runs use's own PAW data, which differ from the ground state's."}, "notes": ["Spin–orbit coupling is left out, which can move the gradients at and beside Ir. In our tests it moved some heavy elements' by next to nothing, and Bi's in Bi₂Se₃ by over half."], "caution": "Some of these results are doubtful; see the notes after them.", "values": {"sites": {"Ir1": {"isomer_shift_mm_per_s": -0.23, "quadrupole_splitting_mm_per_s": -1.68, "Vzz_1e21_V_per_m2": -10.3, "asymmetry": 0.58, "Vzz_axis": "at right angles to c"}, "Ir2": {"isomer_shift_mm_per_s": -0.69, "quadrupole_splitting_mm_per_s": -0.68, "Vzz_1e21_V_per_m2": -4.18, "asymmetry": 0.56, "Vzz_axis": "at right angles to c"}}, "mean_isomer_shift_mm_per_s": -0.6}, "structure": {"cell": {"a": 9.393, "c": 2.963}, "sites": [["Mg", "4g", 0.1747, 0.6747, 0], ["Ir", "2c", 0, 0.5, 0.5], ["Ir", "8j", 0.0734, 0.215, 0.5], ["B", "4g", 0.3748, 0.8748, 0], ["As", "2a", 0, 0, 0]], "relaxed_in": "r²SCAN", "starting_structure": "a calculated one from the Materials Project"}, "ground_state": {"method": "r²SCAN", "program": "dft", "energy_above_hull_meV_per_atom": 22, "magnetic_order": "none"}, "notes_on_the_results": {"notes": ["The parameters are for atoms at rest. Velocities are for the γ ray of 73 keV. The splitting has the sign of eQVzz, for the ground level's tabulated quadrupole moment Q of +751 mb (Stone, IAEA, INDC(NDS)-0833, 2021). A site's number counts its element's sites in the structure's order.", "At Ir1, a coarser mesh of k-points changes the quadrupole splitting by 0.09 mm/s.", "At Ir2, a coarser mesh of k-points changes the quadrupole splitting by 0.11 mm/s.", "By Löwdin's projections in the DFT code, Ir1's d orbitals hold 8.06 electrons, and dxy + dx²−y² − (dxz + dyz)/2 − dz² is +0.30, with z along the axis of Vzz; Ir2's d orbitals hold 8.14 electrons, and dxy + dx²−y² − (dxz + dyz)/2 − dz² is −0.02, with z along the axis of Vzz. These counts move charge from anions to cations, so they compare only between sites with like neighbours, and to about 0.03 electron. A positive imbalance makes Vzz more positive, but uneven p orbitals, which aren't counted, often outweigh it.", "The isomer shift is against Ir metal, from the density at the nucleus by a straight line that is fitted to the measured shifts of 7 sites. So few sites make the known error itself unsure, and five of them are complex ions, which we calculated in salts of our own choice."]}, "run_times": {"this_property": ["r²SCAN single point with electric field gradients (20 atoms, 700 k-points): 41 s on 4 vCPUs (AMD EPYC).", "r²SCAN single point with electric field gradients on a coarser k-mesh as a check (20 atoms, 352 k-points): 48 s on 4 vCPUs (Intel Xeon).", "r²SCAN single point (20 atoms, 352 k-points): 29 s on 16 vCPUs (Intel Xeon).", "Together these used 14 vCPU-minutes."]}}